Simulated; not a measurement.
{"formula": "MgSiP2", "space_group": "I-42d", "property": "relaxed structure and ground state", "method": {"name": "r²SCAN-L", "program": "VASP 6.6.1", "in_general": "The crystal is relaxed with density functional theory in VASP, a plane-wave PAW code, using r²SCAN-L, a meta-GGA functional that takes the density's Laplacian in place of the orbitals' kinetic energy, with spin. DFT starts from a learned potential's guess (PET-MAD or PET-OMat) where that lies near the starting structure, and from the starting structure too where the guess goes far. A few collinear magnetic orders are tried wherever a moment survives, and the relaxation keeps the starting symmetry unless such an order lowers it. All this is at 0 K, for perfectly ordered crystals, without zero-point energy, spin–orbit coupling, a Hubbard U or long-range dispersion forces. VASP gives the energies, forces and stresses, and our own optimiser moves the atoms and the cell, with the stress corrected for the finite cutoff. With moments it converges badly in VASP at these settings. In our tests on 16 small magnets a tenth of its runs failed, and only four crystals had a result after four or more hours on 16 CPUs. Four elements that it doesn't take here converged in it to energies that seem too low by over 0.1 eV per atom, and a compound could do the same.", "caveats": ["In our tests this functional took one or more elements, which it isn't run on, to energies that seem too low by over 0.1 eV per atom. A compound could do the same."]}, "structure": {"cell": {"a": 5.684, "c": 10.228}, "sites": [["Mg", "4a", 0, 0, 0], ["Si", "4b", 0, 0, 0.5], ["P", "8d", 0.2909, 0.25, 0.125]], "relaxed_in": "r²SCAN-L", "starting_structure": "a calculated one from the Open Quantum Materials Database", "before_relaxation": {"space_group": "I-42d", "cell": {"a": 5.737, "c": 10.253}, "sites": [["Mg", "4a", 0, 0, 0], ["Si", "4b", 0, 0, 0.5], ["P", "8d", 0.2911, 0.25, 0.125]]}}, "values": {"volume_Å3_per_atom": 20.65, "density_g_per_cm3": 2.3, "formation_energy_eV_per_atom": -0.494, "band_gap_eV": 1.6, "least_direct_gap_eV": 1.6, "magnetic_order": "none"}, "notes_on_the_results": {"notes": ["Relaxed MgSiP₂: space group I-42d, 8 atoms in the primitive cell, 20.65 Å³ per atom, 2.30 g/cm³", "Neighbours: Mg has 4 P at 2.53 Å [MgP₄ tetrahedron, angles 105 to 119°]. Si has 4 P at 2.25 Å [SiP₄ tetrahedron]. P has 2 Si at 2.25 Å (116° apart) and 2 Mg at 2.53 Å. The shortest Mg–Mg distance is 3.82 Å, Mg–Si 3.82 Å and Si–Si 3.82 Å.", "Formation energy: −0.494 eV per atom, from hcp Mg (space group P6_3/mmc), Si (space group Fd-3m) and black P (space group Cmce; measured enthalpies usually start from red P or else from white P, which lies higher).", "Magnetism: no moments survive from a start with parallel spins.", "Band gap (r²SCAN-L): 1.60 eV, direct, at Γ."]}, "run_times": {"this_calculation": ["VASP, r²SCAN-L single point, 2 runs (8 atoms): 2.1 min (32 k-points, spin-polarised, light settings) and 3.0 min (147 k-points) on 4 vCPUs (AMD EPYC).", "The learned potential PET-OMat, finite-difference Hessian to precondition DFT's relaxation (8 atoms): 11 s on 4 vCPUs (AMD EPYC).", "VASP, r²SCAN-L relaxation (8 atoms, 32 k-points, 3 steps): 5.5 min on 4 vCPUs (AMD EPYC).", "VASP, r²SCAN-L single point with band energies (8 atoms, 75 k-points, bands at 53 k-points): 3.6 min on 4 vCPUs (AMD EPYC).", "Together these used 57 vCPU-minutes."]}}